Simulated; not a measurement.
{"material": "La₀.₅Y₀.₅Sc₀.₇₅In₀.₂₅O₃/PbTi₀.₅Ge₀.₅O₃ on SrTiO₃(001)", "family": "junctions of perovskite oxides", "design": {"substrate": "SrTiO3", "face": "001", "first": "La0.5Y0.5Sc0.75In0.25O3", "second": "PbTi0.5Ge0.5O3"}, "junction": "La₀.₅Y₀.₅Sc₀.₇₅In₀.₂₅O₃/PbTi₀.₅Ge₀.₅O₃ on SrTiO₃(001)", "structure": "perovskite", "substrate": "SrTiO₃", "face": "(001)", "method": {"program": "dft", "version": "0.2.0 for most permittivities and relaxations of superlattices", "settings": "PAW at 520 eV. Each layer is relaxed in r²SCAN as a strained bulk crystal. Its band edges are those of a dielectric-dependent hybrid, which is PBE0 with its share of exact exchange set once to the inverse of the layer's electronic permittivity in r²SCAN. r²SCAN adds the shifts from a finer k-mesh and from spin–orbit coupling. The potentials at the atoms of an r²SCAN superlattice line up the two layers, whose middles are held while the interfaces relax, and the barriers are the mean of its two interfaces'."}, "check_against_measurements": {"summary": "The barrier for holes was compared with five measured junctions (Schafranek et al., 2011; Treske et al., 2015; Baniecki et al., 2017; Kim et al., 2019; Hoffmann et al., 2026), which are too few for a verdict. Two of the five are photoemission values that their authors think 0.3 and 0.4 eV too small, and two more junctions were left out since laboratories disagree. Its mean error was 0.58 eV in a value, more than the measured values' mean size of 0.34 eV, and 0.43 eV in a change between two junctions, which beats predicting no change (0.73 eV) only through one of the five. Two barriers calculated as 1.1 eV were measured as 0.16 and 0.30 eV, and one calculated as −0.54 eV as 0.15 eV. HSE06, which hadn't been chosen beforehand, did better on the same five, with 0.37 eV in a value and 0.16 eV in a change. The barrier for electrons did worse than predicting no change, with a mean error of 1.2 eV on six junctions, whose values were derived from valence offsets and gaps, or from tunnelling fits that their authors call underestimates (Kim et al., 2017 and 2019; Cho et al., 2021). Alloys and the gaps are unchecked.", "properties": {"barrier for holes": {"bar": "missed, with too few cases, an error in a change of 0.43 eV, against a bar of 0.35 and 0.73 for predicting no change, and an error in a value of 0.58 eV, against a bar of 0.17", "least_change_taken_as_resolved": "0.75 eV"}}, "failed": {"barrier for electrons": "an error in a change of 0.83 eV, against a bar of 0.13 and 0.27 for predicting no change"}}, "warnings": "An alloy is one small ordered cell, the interfaces are undoped, and the atoms don't vibrate. Whether a layer could be grown, or would relax its strain, separate or take another structure, is untested. Each bulk layer keeps a centre of inversion, so a ferroelectric is calculated unpolarised. The superlattice's free planes can polarise. In five junctions with a titanate, barring their moves in the plane changed the r²SCAN line-up by up to 0.05 eV. Relaxed in the DFT code's r²SCAN, eleven alloys' lattice constants lay from 0.1% below to 0.8% above the interpolated ones, so an alloy's strains can be out by that much. Two B cations in equal amounts are in rock-salt order, whose gap may be far from a random alloy's. The layers share an AO plane at one interface and a BO₂ plane at the other, and the barriers are the mean of the two. Those planes leave no charge even where the cations' valences differ, so any electron gas is left out.", "definitions": "The barrier for electrons is the second layer's conduction edge less the first's, and that for holes is the first's valence edge less the second's. Of the four methods, the last is the result, and the only one that the check against measurements speaks of. The substrate only sets the lattice in the plane. Strain is positive under tension, against a lattice that in an alloy is interpolated linearly between calculated ones.", "barriers_from_the_first_layer_into_the_second_eV": {"r²SCAN": {"electrons": -2.136, "holes": -0.187}, "HSE06": {"electrons": -2.243, "holes": -0.455}, "dielectric-dependent hybrid": {"electrons": -2.488, "holes": -0.778}, "that hybrid with spin–orbit coupling": {"electrons": -2.538, "holes": -0.77}}, "calculated_alignment": "straddling (type I)", "layers": [{"material": "La₀.₅Y₀.₅Sc₀.₇₅In₀.₂₅O₃", "is_an_ordered_model_of_an_alloy": true, "strains_along_the_cell_vectors_in_the_plane_percent": [-2.73, -2.73], "principal_strains_in_the_plane_percent": [-2.73, -2.73], "strain_along_the_growth_percent": 3.24, "mean_bonds_A": {"In–O": 2.139, "Sc–O": 2.089}, "mean_B_O_B_angles_degrees": {"in the plane": 142.4, "across the plane": 144.7}, "electronic_permittivity_r2scan": 4.43, "share_of_exact_exchange": 0.226, "orbitals_of_the_edges_r2scan": {"valence": {"O 2p": 0.943, "In 4d": 0.022, "Sc 3p": 0.005, "La 5p": 0.009, "La 5d": 0.011}, "conduction": {"O 2p": 0.057, "Sc 3d": 0.626, "La 5d": 0.095, "La 4f": 0.196, "Y 4d": 0.017}}, "gap_eV": {"r²SCAN": 4.776, "HSE06": 6.088, "dielectric-dependent hybrid": 6.595, "that hybrid with spin–orbit coupling": 6.597}, "structure_before_relaxing_A": {"symbols": ["O", "O", "O", "O", "O", "O", "O", "O", "O", "O", "O", "O", "In", "Sc", "Sc", "Sc", "La", "Y", "La", "Y"], "cell": [[5.524, 0.0, 0.0], [0.0, 5.524, 0.0], [0.0, 0.0, 8.166475]], "positions": [[1.2429, 1.5191, -0.204145], [4.0049, 1.2429, 0.204145], [1.5191, 4.2811, -0.204145], [4.2811, 4.0049, 0.204145], [0.276223, 0.0, 2.041619], [2.485777, 2.762, 2.041619], [1.2429, 1.5191, 4.287382], [4.0049, 1.2429, 3.879093], [1.5191, 4.2811, 4.287382], [4.2811, 4.0049, 3.879093], [-0.276223, 0.0, 6.124856], [3.038223, 2.762, 6.124856], [0.0, 0.0, 0.0], [2.762, 2.762, 0.0], [0.0, 0.0, 4.083237], [2.762, 2.762, 4.083237], [2.762, 0.0, 2.041619], [0.0, 2.762, 2.041619], [2.762, 0.0, 6.124856], [0.0, 2.762, 6.124856]]}, "structure_after_relaxing_A": {"symbols": ["O", "O", "O", "O", "O", "O", "O", "O", "O", "O", "O", "O", "In", "Sc", "Sc", "Sc", "La", "Y", "La", "Y"], "cell": [[5.524, 0.0, 0.0], [0.0, 5.524, 0.0], [-0.054357, 0.0075, 8.292635]], "positions": [[1.041471, 1.719797, 7.692887], [3.833987, 1.123862, 0.50151], [1.635656, 4.407638, 7.791126], [4.428172, 3.811703, 0.599749], [0.518201, 0.299483, 2.123404], [2.052629, 2.907232, 2.072999], [1.052307, 1.693137, 4.686552], [3.844506, 1.120337, 3.694196], [1.625137, 4.411162, 4.598439], [4.417336, 3.838363, 3.606083], [4.951442, -0.291983, 6.169231], [3.417014, 2.624268, 6.219636], [-0.0, 0.0, -0.0], [2.762, 2.762, 0.0], [-0.027179, 0.00375, 4.146318], [2.734821, 2.76575, 4.146318], [2.808896, -0.251876, 2.092449], [-0.13307, 2.486547, 2.11194], [2.660747, 0.259376, 6.200187], [0.078713, 3.044953, 6.180695]]}}, {"material": "PbTi₀.₅Ge₀.₅O₃", "is_an_ordered_model_of_an_alloy": true, "strains_along_the_cell_vectors_in_the_plane_percent": [0.47, 0.47], "principal_strains_in_the_plane_percent": [0.47, 0.47], "strain_along_the_growth_percent": -0.57, "mean_bonds_A": {"Ti–O": 1.978, "Ge–O": 1.915}, "mean_B_O_B_angles_degrees": {"in the plane": 179.9, "across the plane": 179.9}, "electronic_permittivity_r2scan": 6.59, "share_of_exact_exchange": 0.152, "orbitals_of_the_edges_r2scan": {"valence": {"O 2p": 0.704, "Pb 6s": 0.293}, "conduction": {"O 2p": 0.056, "Ti 3d": 0.889, "Pb 6p": 0.054}}, "gap_eV": {"r²SCAN": 2.452, "HSE06": 3.389, "dielectric-dependent hybrid": 3.329, "that hybrid with spin–orbit coupling": 3.288}, "structure_before_relaxing_A": {"symbols": ["O", "O", "O", "O", "O", "O", "O", "O", "O", "O", "O", "O", "Ti", "Ge", "Ge", "Ti", "Pb", "Pb", "Pb", "Pb"], "cell": [[5.524, 0.0, 0.0], [0.0, 5.524, 0.0], [0.0, 0.0, 7.753022]], "positions": [[1.2429, 1.5191, -0.193834], [4.0049, 1.2429, 0.193834], [1.5191, 4.2811, -0.193834], [4.2811, 4.0049, 0.193834], [0.276188, 0.0, 1.938256], [2.485812, 2.762, 1.938256], [1.2429, 1.5191, 4.070345], [4.0049, 1.2429, 3.682677], [1.5191, 4.2811, 4.070345], [4.2811, 4.0049, 3.682677], [-0.276188, 0.0, 5.814767], [3.038188, 2.762, 5.814767], [0.0, 0.0, 0.0], [2.762, 2.762, 0.0], [0.0, 0.0, 3.876511], [2.762, 2.762, 3.876511], [2.762, 0.0, 1.938256], [0.0, 2.762, 1.938256], [2.762, 0.0, 5.814767], [0.0, 2.762, 5.814767]]}, "structure_after_relaxing_A": {"symbols": ["O", "O", "O", "O", "O", "O", "O", "O", "O", "O", "O", "O", "Ti", "Ge", "Ge", "Ti", "Pb", "Pb", "Pb", "Pb"], "cell": [[5.524, 0.0, 0.0], [0.0, 5.524, 0.0], [-0.000863, 0.0, 7.730619]], "positions": [[1.403047, 1.402728, 7.729592], [4.121363, 1.403918, 0.000932], [1.401774, 4.120082, 7.729687], [4.12009, 4.121272, 0.001027], [0.000918, 1.9e-05, 1.964086], [2.760651, 2.762019, 1.901223], [1.358932, 1.358082, 3.866242], [4.165478, 1.359272, 3.864283], [1.357658, 4.164728, 3.866337], [4.164205, 4.165918, 3.864377], [5.522219, -1.9e-05, 5.766533], [2.762486, 2.761981, 5.829396], [0.0, -0.0, -0.0], [2.762, 2.762, -0.0], [-0.000432, -0.0, 3.86531], [2.761568, 2.762, 3.86531], [2.761414, -0.00086, 1.932486], [0.000154, 2.76114, 1.932823], [2.761723, 0.00086, 5.798133], [-0.001017, 2.76286, 5.797796]]}}], "superlattice": {"thicknesses_A": {"La₀.₅Y₀.₅Sc₀.₇₅In₀.₂₅O₃": 22.8, "PbTi₀.₅Ge₀.₅O₃": 25.1}, "atoms_held": [1, 3, 6, 8, 11, 14, 17, 20, 23, 26, 29, 31, 34, 36, 39, 42, 45, 48, 51, 53, 56, 59, 63, 66, 70, 73, 76, 79, 82, 85, 89, 92, 95, 98, 102, 105, 108, 111, 115, 118], "structure_before_relaxing_A": {"symbols": ["O", "O", "O", "O", "O", "O", "O", "O", "O", "O", "O", "O", "O", "O", "O", "O", "O", "O", "O", "O", "O", "O", "O", "O", "O", "O", "O", "O", "O", "O", "O", "O", "O", "In", "In", "In", "Sc", "Sc", "Sc", "Sc", "Sc", "Sc", "Sc", "Sc", "La", "La", "La", "Y", "Y", "Y", "La", "La", "Y", "Y", "Y", "O", "O", "O", "O", "O", "O", "O", "O", "O", "O", "O", "O", "O", "O", "O", "O", "O", "O", "O", "O", "O", "O", "O", "O", "O", "O", "O", "O", "O", "O", "O", "O", "O", "O", "O", "O", "O", "O", "O", "Ti", "Ti", "Ti", "Ge", "Ge", "Ge", "Ge", "Ge", "Ge", "Ge", "Ti", "Ti", "Ti", "Pb", "Pb", "Pb", "Pb", "Pb", "Pb", "Pb", "Pb", "Pb", "Pb", "Pb", "Pb", "Pb"], "cell": [[5.524, 0.0, 0.0], [0.0, 5.524, 0.0], [-0.152286, 0.020625, 47.929258]], "positions": [[0.943542, 1.732922, 47.32951], [1.041471, 1.719797, 7.692887], [0.987114, 1.727297, 15.985522], [3.77963, 1.131362, 8.794145], [3.725273, 1.138862, 17.08678], [1.537727, 4.420763, 47.427749], [1.635656, 4.407638, 7.791126], [1.581299, 4.415138, 16.083761], [4.373815, 3.819203, 8.892384], [4.319458, 3.826703, 17.185019], [0.518201, 0.299483, 2.123404], [0.463844, 0.306983, 10.416039], [0.409487, 0.314483, 18.708674], [2.052629, 2.907232, 2.072999], [1.998272, 2.914732, 10.365634], [1.943915, 2.922232, 18.658269], [1.052307, 1.693137, 4.686552], [0.99795, 1.700637, 12.979187], [0.943593, 1.708137, 21.271822], [3.844506, 1.120337, 3.694196], [3.790149, 1.127837, 11.986831], [3.735792, 1.135337, 20.279466], [1.625137, 4.411162, 4.598439], [1.57078, 4.418662, 12.891074], [1.516423, 4.426162, 21.183709], [4.417336, 3.838363, 3.606083], [4.362979, 3.845863, 11.898718], [4.308622, 3.853363, 20.191353], [4.951442, 5.232017, 6.169231], [4.897085, 5.239517, 14.461866], [3.417014, 2.624268, 6.219636], [3.362657, 2.631768, 14.512271], [3.3083, 2.639268, 22.804906], [0.0, 0.0, -0.0], [5.469643, 0.0075, 8.292635], [5.415286, 0.015, 16.58527], [2.707643, 2.7695, 8.292635], [2.653286, 2.777, 16.58527], [5.496821, 0.00375, 4.146318], [5.442464, 0.01125, 12.438953], [5.388107, 0.01875, 20.731588], [2.734821, 2.76575, 4.146318], [2.680464, 2.77325, 12.438953], [2.626107, 2.78075, 20.731588], [2.808896, 5.272124, 2.092449], [2.754539, 5.279624, 10.385084], [2.700182, 5.287124, 18.677719], [5.39093, 2.486547, 2.11194], [5.336573, 2.494047, 10.404575], [5.282216, 2.501547, 18.69721], [2.660747, 0.259376, 6.200187], [2.60639, 0.266876, 14.492822], [0.078713, 3.044953, 6.180695], [0.024356, 3.052453, 14.47333], [-0.030001, 3.059953, 22.765965], [1.254213, 1.423353, 24.736374], [1.25335, 1.423353, 32.466993], [1.252487, 1.423353, 40.197612], [3.971666, 1.424543, 24.738333], [3.970803, 1.424543, 32.468952], [3.96994, 1.424543, 40.199571], [4.121363, 1.403918, 0.000932], [1.25294, 4.140707, 24.736469], [1.252077, 4.140707, 32.467088], [1.251214, 4.140707, 40.197707], [3.970393, 4.141897, 24.738428], [3.96953, 4.141897, 32.469047], [3.968667, 4.141897, 40.199666], [4.12009, 4.121272, 0.001027], [5.375221, 0.020644, 26.701487], [5.374358, 0.020644, 34.432106], [5.373495, 0.020644, 42.162725], [2.610954, 2.782644, 26.638624], [2.610091, 2.782644, 34.369243], [2.609228, 2.782644, 42.099862], [1.209235, 1.378707, 28.603643], [1.208372, 1.378707, 36.334262], [1.207509, 1.378707, 44.064881], [4.015781, 1.379897, 28.601684], [4.014918, 1.379897, 36.332303], [4.014055, 1.379897, 44.062922], [1.207961, 4.185353, 28.603738], [1.207098, 4.185353, 36.334357], [1.206235, 4.185353, 44.064976], [4.014508, 4.186543, 28.601778], [4.013645, 4.186543, 36.332397], [4.012782, 4.186543, 44.063016], [5.373385, 0.020606, 22.773315], [5.372522, 0.020606, 30.503934], [5.371659, 0.020606, 38.234553], [5.370796, 0.020606, 45.965172], [2.612789, 2.782606, 30.566797], [2.611926, 2.782606, 38.297416], [2.611063, 2.782606, 46.028035], [5.374303, 0.020625, 24.737401], [5.37344, 0.020625, 32.46802], [5.372577, 0.020625, 40.198639], [2.612303, 2.782625, 24.737401], [2.61144, 2.782625, 32.46802], [2.610577, 2.782625, 40.198639], [2.762, 2.762, -0.0], [5.373871, 0.020625, 28.602711], [5.373008, 0.020625, 36.33333], [5.372145, 0.020625, 44.063949], [2.611871, 2.782625, 28.602711], [2.611008, 2.782625, 36.33333], [2.610145, 2.782625, 44.063949], [2.611717, 0.019765, 26.669887], [2.610854, 0.019765, 34.400506], [2.609991, 0.019765, 42.131125], [5.374457, 2.781765, 26.670224], [5.373594, 2.781765, 34.400843], [5.372731, 2.781765, 42.131462], [2.612889, 0.021485, 22.804915], [2.612026, 0.021485, 30.535534], [2.611163, 0.021485, 38.266153], [2.6103, 0.021485, 45.996772], [5.373286, 2.783485, 30.535197], [5.372423, 2.783485, 38.265816], [5.37156, 2.783485, 45.996435]]}, "structure_after_relaxing_A": {"symbols": ["O", "O", "O", "O", "O", "O", "O", "O", "O", "O", "O", "O", "O", "O", "O", "O", "O", "O", "O", "O", "O", "O", "O", "O", "O", "O", "O", "O", "O", "O", "O", "O", "O", "In", "In", "In", "Sc", "Sc", "Sc", "Sc", "Sc", "Sc", "Sc", "Sc", "La", "La", "La", "Y", "Y", "Y", "La", "La", "Y", "Y", "Y", "O", "O", "O", "O", "O", "O", "O", "O", "O", "O", "O", "O", "O", "O", "O", "O", "O", "O", "O", "O", "O", "O", "O", "O", "O", "O", "O", "O", "O", "O", "O", "O", "O", "O", "O", "O", "O", "O", "O", "Ti", "Ti", "Ti", "Ge", "Ge", "Ge", "Ge", "Ge", "Ge", "Ge", "Ti", "Ti", "Ti", "Pb", "Pb", "Pb", "Pb", "Pb", "Pb", "Pb", "Pb", "Pb", "Pb", "Pb", "Pb", "Pb"], "cell": [[5.524, 0.0, 0.0], [0.0, 5.524, 0.0], [-0.152286, 0.020625, 47.929258]], "positions": [[0.995583, 1.762467, 47.913313], [1.041471, 1.719797, 7.692887], [0.985204, 1.716787, 15.964809], [3.77963, 1.131362, 8.794145], [3.695206, 1.132169, 17.07925], [1.592833, 4.358413, 47.879621], [1.635656, 4.407638, 7.791126], [1.558173, 4.412978, 16.088941], [4.373815, 3.819203, 8.892384], [4.291395, 3.836743, 17.240043], [0.386848, 0.237715, 2.161845], [0.463844, 0.306983, 10.416039], [0.366713, 0.339225, 18.720881], [2.161288, 2.839632, 2.099392], [1.998272, 2.914732, 10.365634], [1.912336, 2.902442, 18.665955], [1.042501, 1.694201, 4.663337], [0.99795, 1.700637, 12.979187], [0.781741, 1.821471, 21.267917], [3.798025, 1.068532, 3.778467], [3.790149, 1.127837, 11.986831], [3.71556, 1.190645, 20.250977], [1.643589, 4.420109, 4.562594], [1.57078, 4.418662, 12.891074], [1.503754, 4.487761, 21.007915], [4.448537, 3.795072, 3.611598], [4.362979, 3.845863, 11.898718], [4.248858, 3.885866, 20.313189], [4.951944, 5.215353, 6.183597], [4.897085, 5.239517, 14.461866], [3.416092, 2.626895, 6.228831], [3.362657, 2.631768, 14.512271], [3.102193, 2.850073, 22.845601], [-0.03293, -0.069717, 0.07062], [5.469643, 0.0075, 8.292635], [5.39482, 0.023744, 16.595051], [2.707643, 2.7695, 8.292635], [2.63269, 2.773564, 16.598403], [5.467156, -0.013836, 4.1811], [5.442464, 0.01125, 12.438953], [5.362758, 0.047363, 20.716927], [2.771067, 2.765007, 4.177596], [2.680464, 2.77325, 12.438953], [2.523738, 2.7588, 20.733652], [2.748445, 5.312337, 2.125965], [2.754539, 5.279624, 10.385084], [2.660133, 5.286695, 18.693229], [5.430018, 2.468446, 2.073367], [5.336573, 2.494047, 10.404575], [5.228512, 2.529155, 18.780035], [2.654896, 0.25721, 6.201123], [2.60639, 0.266876, 14.492822], [0.080727, 3.03084, 6.18147], [0.024356, 3.052453, 14.47333], [-0.137525, 3.022173, 22.859463], [1.160834, 1.569768, 24.424126], [1.25335, 1.423353, 32.466993], [1.233945, 1.454819, 40.173906], [3.972966, 1.393843, 24.822908], [3.970803, 1.424543, 32.468952], [3.973325, 1.451154, 40.212175], [3.8402, 1.311559, 0.520343], [1.331359, 4.16017, 24.476594], [1.252077, 4.140707, 32.467088], [1.246806, 4.169339, 40.159471], [4.097014, 4.065592, 24.923422], [3.96953, 4.141897, 32.469047], [3.957797, 4.171784, 40.202721], [4.229175, 3.820169, 0.580692], [5.561967, 0.019131, 26.695672], [5.374358, 0.020644, 34.432106], [5.425862, 0.063359, 42.163444], [2.49987, 2.743709, 26.591846], [2.610091, 2.782644, 34.369243], [2.53383, 2.864322, 42.089815], [1.259497, 1.361565, 28.661735], [1.208372, 1.378707, 36.334262], [1.182209, 1.476258, 44.107187], [4.042749, 1.37442, 28.53612], [4.014918, 1.379897, 36.332303], [4.005735, 1.437186, 43.953593], [1.248803, 4.180254, 28.639074], [1.207098, 4.185353, 36.334357], [1.230623, 4.276843, 44.149222], [4.047903, 4.181584, 28.51449], [4.013645, 4.186543, 36.332397], [3.981276, 4.243165, 43.998756], [5.125229, -0.200542, 22.854643], [5.353495, 0.006314, 30.489736], [5.371659, 0.020606, 38.234553], [5.242679, 0.190191, 45.899105], [2.67522, 2.782027, 30.559376], [2.611926, 2.782606, 38.297416], [2.775878, 2.798824, 46.084664], [5.314346, 0.104168, 24.696733], [5.37344, 0.020625, 32.46802], [5.382805, 0.0074, 40.188684], [2.648226, 2.828043, 24.669539], [2.61144, 2.782625, 32.46802], [2.615894, 2.771419, 40.203219], [2.679606, 2.742073, 0.164178], [5.38427, 0.034729, 28.582902], [5.373008, 0.020625, 36.33333], [5.36226, 0.004524, 44.04822], [2.570954, 2.783925, 28.582033], [2.611008, 2.782625, 36.33333], [2.673713, 2.73498, 44.097327], [2.603497, 0.041623, 26.695779], [2.610854, 0.019765, 34.400506], [2.62289, -0.090686, 42.12798], [5.341136, 2.854061, 26.673891], [5.373594, 2.781765, 34.400843], [5.433073, 2.711771, 42.109865], [2.524655, 0.096534, 22.720394], [2.603576, 0.036043, 30.541012], [2.611163, 0.021485, 38.266153], [2.549045, -0.09146, 45.931989], [5.317549, 2.798489, 30.539174], [5.372423, 2.783485, 38.265816], [5.429522, 2.668863, 45.977762]]}}, "run_times": ["r²SCAN relaxation of a strained layer in the DFT code, 4 runs (20 atoms): 46 to 64 s each on 16 vCPUs (AMD EPYC, Intel Xeon).", "r²SCAN bands and permittivity of a strained layer in the DFT code, 2 runs (20 atoms): 126 to 143 s each on 16 vCPUs (AMD EPYC, Intel Xeon).", "r²SCAN, HSE06, dielectric-dependent hybrid and spin–orbit levels of a strained layer in the DFT code, 2 runs (20 atoms): 164 to 328 s each on 16 vCPUs (Intel Xeon).", "r²SCAN relaxation of the superlattice (120 atoms): 259 s on 16 vCPUs (AMD EPYC)."]}